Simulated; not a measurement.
{"material": "amorphous SiO₂/largely crystalline HfO₂ with an oxide layer of 50% Ba and 50% W", "family": "dipole layers between amorphous silica and largely crystalline hafnia", "design": {"dopant": "Ba", "codopant": "W", "share": 50}, "added_cations_1e14_per_cm2": {"Ba": 3.63, "W": 3.63}, "method": "Learned potentials made this structure. NEP89 quenched the two films, and PET-MAD relaxed them, and then, with every mass set to 25 u, melted the middle of the stack at 5000 K, held it at 3200 K for 4.5 ps, cooled it to 1400 K in 9 ps and then to 100 K, and relaxed it. r²SCAN at 500 eV (PAW, Γ point, dipole correction) then relaxed it for up to 12 steps, towards 0.12 eV/Å. Atoms tagged 0 stayed where the potentials put them, and those tagged 2 moved as one body. The undoped stacks' and crystalline oxides' values were calculated beforehand in the DFT code, with the same PAW files. A threshold shift is the vacuum step of a blank, which is the same stack with a layer of HfO₂, less this stack's.", "check_against_measurements": "This method missed its check: for six elements, differences between mean shifts were 0.32 V off, where 0.25 was allowed and predicting no change gives 0.44. That supports a large change's direction, and not its size. The other quantities are unchecked. No measured shift was compared for Ba. No measured shift was compared for W.", "limits": "There is no silicon channel, gate metal or fixed charge, and the layer was put at the interface by hand. The potentials have no explicit long-range electrostatics. PET-MAD's energies favour large dipoles more than r²SCAN's do, so it probably exaggerates differences between layers. The slab's free faces can set its gap. The melt's height is fixed by an assumed volume for each oxide, which the added thickness mostly repeats.", "note": "This is one small glass. Its step scatters from glass to glass by 0.6 to 1.2 V, depending on the layer, so only the mean of many is a prediction. A state's shares are as the DFT code divides it among the atoms, and another division would give other shares.", "zero_of_the_shifts": "The blank only adds HfO₂ to HfO₂, which should shift nothing, yet its vacuum step lies 0.26 ± 0.05 V from that of the stack with no layer, for an unknown cause. So the zero of these shifts is unsure by about that much, and those from the blank were mostly more negative than the measured ones.", "threshold_shift_of_all_cells_V": {"mean": -0.804, "standard_error": 0.086, "cells": 128, "mean_from_the_stack_with_no_layer": -0.54}, "r2SCAN": {"vacuum_step_hafnia_less_silica_eV": 0.01, "slab_gap_eV": 3.623, "highest_filled_state_shares": {"O": 0.94, "Si": 0.05, "Hf": 0.0, "W": 0.0, "Ba": 0.01}, "lowest_empty_state_shares": {"O": 0.4, "Si": 0.0, "Hf": 0.08, "W": 0.52, "Ba": 0.01}, "threshold_shift_V": -1.938, "largest_force_left_eV_per_angstrom": 0.06, "dopants": {"Ba": {"effective_coordination_number": 5.74, "oxygen_bond_angstrom": 2.739, "share_of_its_oxygens_on_Si": 0.7, "share_of_its_oxygens_on_Hf": 0.22}, "W": {"effective_coordination_number": 4.44, "oxygen_bond_angstrom": 1.831, "share_of_its_oxygens_on_Si": 0.0, "share_of_its_oxygens_on_Hf": 0.75}}, "Si_O_Si_bridges": 44, "oxygens_on_one_Si": 9, "O_O_bonds": 0}, "structure_from_the_learned_potentials": {"cell_angstrom": [10.5, 10.5, 30.0], "elements": "O O O O Si O O Si Si Si O O Si O O O O Si Si O O O O O Si Si O Si O O O O O Si Si Si O Si Si Si Si O O O O O O Si O O O O O O O O O O Si Si Si O O Si O O Si O O O Si O O O O O Hf O O Hf O O O O Hf O O O O O O O Hf O Hf O Hf O O Hf O O Hf Hf Hf Hf O Hf Hf O O Hf O O Hf O O O O O O Hf Hf O Hf O O O O O Hf Hf Hf O O Hf O Hf O O Hf O O O W O O O Ba O O O W O O O O Ba O W W O O Ba O Ba O O", "tags": "101101000001100010010001011001010111111110001101100101011110111010010001211112222122122111112211122211121112211212122121211121121212222212211222111111111111111111111111", "positions_angstrom": [[2.337, 6.613, 10.377], [8.428, 9.501, 7.312], [1.345, 2.69, 9.422], [8.175, 8.463, 16.394], [6.46, 1.243, 5.836], [9.399, 8.295, 13.43], [7.334, 5.438, 5.553], [0.918, 10.482, 6.35], [5.293, 10.36, 8.08], [8.407, 6.592, 6.011], [3.147, 2.494, 5.919], [6.748, 6.558, 11.686], [6.323, 7.919, 10.862], [2.041, 4.934, 5.889], [6.105, 4.55, 7.802], [6.341, 0.931, 7.428], [5.21, 10.42, 9.695], [0.314, 2.493, 8.162], [7.405, 8.448, 8.008], [1.968, 9.967, 9.917], [0.814, 1.424, 7.072], [8.409, 8.034, 5.18], [5.873, 8.886, 7.619], [4.716, 5.372, 9.77], [0.693, 5.272, 6.757], [5.062, 10.342, 11.324], [5.42, 1.345, 11.869], [3.574, 0.929, 5.964], [9.287, 2.164, 8.556], [5.334, 2.796, 9.622], [3.861, 0.274, 7.44], [3.615, 9.938, 11.896], [2.281, 0.068, 5.452], [0.609, 9.53, 9.153], [7.452, 8.176, 17.834], [9.932, 9.808, 13.007], [4.285, 5.781, 12.146], [0.888, 6.559, 9.546], [9.17, 1.144, 10.616], [5.87, 5.296, 12.417], [2.097, 10.374, 11.486], [7.872, 6.982, 7.503], [10.147, 10.115, 5.401], [5.003, 0.852, 5.166], [6.171, 9.23, 11.845], [0.231, 8.037, 9.621], [0.218, 3.897, 7.421], [6.204, 2.427, 10.966], [1.984, 1.455, 11.667], [9.927, 5.966, 5.986], [1.153, 6.205, 7.984], [4.765, 7.738, 10.391], [7.592, 0.254, 5.175], [0.948, 9.613, 12.343], [3.555, 4.084, 7.929], [7.626, 1.799, 10.52], [10.048, 10.356, 14.541], [6.397, 3.907, 11.646], [1.168, 2.746, 11.077], [6.264, 4.364, 6.171], [3.89, 6.399, 10.683], [9.926, 0.018, 9.662], [10.369, 5.613, 10.296], [4.898, 4.13, 8.843], [10.035, 2.417, 11.189], [6.743, 2.852, 5.721], [3.355, 4.049, 6.304], [1.602, 3.993, 11.927], [0.94, 9.397, 7.554], [4.732, 4.597, 5.615], [8.635, 9.6, 5.703], [7.352, 8.239, 9.642], [4.576, 9.574, 23.019], [9.564, 6.252, 15.4], [3.072, 9.668, 19.317], [3.98, 9.116, 15.136], [10.053, 8.536, 15.46], [7.345, 0.827, 24.779], [2.047, 9.572, 22.813], [0.805, 2.574, 24.401], [7.345, 7.83, 24.79], [8.351, 4.516, 21.041], [7.345, 4.323, 24.785], [4.902, 4.328, 24.827], [4.293, 0.938, 19.493], [4.902, 7.822, 24.83], [4.581, 2.576, 23.014], [5.905, 7.984, 20.823], [8.487, 0.641, 21.079], [0.714, 0.865, 20.95], [5.876, 4.354, 20.685], [3.122, 7.727, 17.546], [6.05, 2.574, 24.408], [9.824, 9.573, 23.022], [1.878, 5.977, 20.699], [9.341, 4.435, 17.531], [6.933, 2.597, 20.662], [4.903, 0.826, 24.83], [7.296, 6.083, 22.83], [6.049, 9.574, 24.411], [0.7, 7.707, 20.927], [1.398, 5.091, 16.412], [9.832, 0.922, 19.46], [0.8, 6.074, 24.404], [1.834, 2.663, 20.782], [1.741, 9.52, 20.743], [3.195, 0.908, 21.187], [3.462, 7.824, 23.299], [6.045, 6.075, 24.411], [8.403, 2.486, 19.306], [4.737, 4.324, 17.491], [8.709, 7.826, 23.312], [1.458, 9.518, 16.165], [7.295, 9.576, 22.826], [6.878, 6.225, 20.656], [4.579, 6.076, 23.011], [10.158, 4.328, 24.832], [10.424, 7.632, 17.398], [2.098, 7.827, 24.777], [0.637, 4.344, 21.062], [9.825, 6.078, 23.018], [9.695, 4.128, 19.569], [6.964, 9.71, 20.7], [5.871, 0.905, 21.036], [3.465, 4.325, 23.296], [8.454, 7.782, 21.143], [0.451, 2.624, 19.251], [2.052, 2.577, 22.813], [5.546, 9.869, 19.152], [2.099, 4.321, 24.77], [4.458, 8.115, 19.163], [3.467, 0.824, 23.296], [8.713, 4.326, 23.31], [10.158, 0.826, 24.83], [9.828, 2.578, 23.018], [0.804, 9.572, 24.403], [3.206, 7.702, 20.993], [8.716, 0.826, 23.308], [2.098, 0.822, 24.767], [2.848, 5.362, 19.04], [9.754, 7.82, 19.531], [2.049, 6.081, 22.817], [10.156, 7.822, 24.834], [7.301, 2.58, 22.824], [2.903, 7.89, 15.767], [3.792, 6.472, 15.174], [8.104, 9.31, 18.902], [10.464, 1.006, 17.4], [8.454, 4.381, 9.43], [5.898, 7.972, 17.527], [9.014, 0.172, 11.983], [1.311, 7.53, 14.824], [4.422, 4.344, 19.208], [6.057, 5.179, 13.962], [1.776, 1.919, 15.243], [0.138, 5.936, 19.115], [0.202, 9.569, 19.325], [6.229, 7.668, 14.761], [5.189, 6.145, 19.398], [10.385, 5.774, 16.936], [1.539, 0.797, 16.566], [3.187, 2.785, 19.317], [3.231, 4.362, 21.252], [3.668, 3.914, 15.201], [7.942, 6.824, 18.757], [0.381, 5.936, 12.879], [5.562, 2.54, 19.127], [2.998, 1.015, 17.541]]}, "structure_after_r2SCAN": {"cell_angstrom": [10.5, 10.5, 30.0], "elements": "O O O O Si O O Si Si Si O O Si O O O O Si Si O O O O O Si Si O Si O O O O O Si Si Si O Si Si Si Si O O O O O O Si O O O O O O O O O O Si Si Si O O Si O O Si O O O Si O O O O O Hf O O Hf O O O O Hf O O O O O O O Hf O Hf O Hf O O Hf O O Hf Hf Hf Hf O Hf Hf O O Hf O O Hf O O O O O O Hf Hf O Hf O O O O O Hf Hf Hf O O Hf O Hf O O Hf O O O W O O O Ba O O O W O O O O Ba O W W O O Ba O Ba O O", "tags": "101101000001100010010001011001010111111110001101100101011110111010010001211112222122122111112211122211121112211212122121211121121212222212211222111111111111111111111111", "positions_angstrom": [[2.407, 6.653, 10.355], [8.428, 9.501, 7.312], [1.396, 2.718, 9.345], [8.592, 8.981, 16.203], [6.46, 1.243, 5.836], [9.529, 8.584, 13.332], [7.334, 5.438, 5.553], [0.918, 10.482, 6.35], [5.293, 10.36, 8.08], [8.407, 6.592, 6.011], [3.147, 2.494, 5.919], [6.839, 6.618, 11.624], [6.369, 7.98, 10.844], [2.041, 4.934, 5.889], [6.105, 4.55, 7.802], [6.341, 0.931, 7.428], [5.273, 10.454, 9.69], [0.314, 2.493, 8.162], [7.405, 8.448, 8.008], [2.119, 10.088, 9.791], [0.814, 1.424, 7.072], [8.409, 8.034, 5.18], [5.873, 8.886, 7.619], [4.752, 5.411, 9.729], [0.693, 5.272, 6.757], [5.143, 10.407, 11.324], [5.554, 1.386, 11.871], [3.574, 0.929, 5.964], [9.287, 2.164, 8.556], [5.281, 2.819, 9.663], [3.861, 0.274, 7.44], [3.676, 10.034, 11.85], [2.281, 0.068, 5.452], [0.72, 9.59, 9.148], [7.89, 8.759, 17.651], [9.983, 10.066, 12.763], [4.374, 5.839, 12.139], [0.944, 6.611, 9.551], [9.223, 1.326, 10.358], [5.966, 5.396, 12.412], [2.198, 10.516, 11.361], [7.872, 6.982, 7.503], [10.147, 10.115, 5.401], [5.003, 0.852, 5.166], [6.232, 9.274, 11.838], [0.357, 8.111, 9.654], [0.218, 3.897, 7.421], [6.249, 2.513, 10.955], [2.093, 1.592, 11.569], [9.927, 5.966, 5.986], [1.153, 6.205, 7.984], [4.82, 7.779, 10.376], [7.592, 0.254, 5.175], [0.978, 9.766, 12.095], [3.555, 4.084, 7.929], [7.663, 2.001, 10.399], [10.237, 10.764, 14.212], [6.43, 3.994, 11.634], [1.234, 2.86, 10.998], [6.264, 4.364, 6.171], [3.958, 6.431, 10.669], [10.061, 0.119, 9.553], [10.395, 5.723, 10.329], [4.898, 4.13, 8.843], [10.101, 2.542, 11.074], [6.743, 2.852, 5.721], [3.355, 4.049, 6.304], [1.689, 4.152, 11.752], [0.94, 9.397, 7.554], [4.732, 4.597, 5.615], [8.635, 9.6, 5.703], [7.405, 8.292, 9.632], [5.059, 10.267, 22.804], [9.957, 6.777, 15.271], [3.517, 10.385, 19.074], [4.463, 9.573, 14.798], [10.434, 9.031, 15.24], [7.828, 1.521, 24.564], [2.53, 10.265, 22.598], [1.288, 3.267, 24.186], [7.828, 8.523, 24.576], [8.825, 5.189, 20.859], [7.828, 5.016, 24.57], [5.385, 5.021, 24.612], [4.799, 1.608, 19.294], [5.384, 8.515, 24.615], [5.063, 3.269, 22.799], [6.374, 8.684, 20.632], [8.956, 1.329, 20.86], [1.203, 1.546, 20.744], [6.361, 5.012, 20.504], [3.573, 8.429, 17.295], [6.533, 3.268, 24.193], [10.306, 10.267, 22.807], [2.373, 6.654, 20.479], [9.79, 5.052, 17.382], [7.432, 3.246, 20.468], [5.386, 1.52, 24.615], [7.779, 6.776, 22.615], [6.532, 10.267, 24.196], [1.17, 8.364, 20.703], [1.825, 5.63, 16.211], [10.334, 1.611, 19.266], [1.283, 6.768, 24.189], [2.338, 3.34, 20.556], [2.209, 10.189, 20.527], [3.683, 1.607, 20.966], [3.945, 8.518, 23.084], [6.527, 6.768, 24.196], [8.903, 3.158, 19.119], [5.392, 5.094, 17.382], [9.192, 8.519, 23.097], [1.892, 10.15, 15.801], [7.778, 10.269, 22.611], [7.339, 6.913, 20.486], [5.062, 6.77, 22.796], [10.64, 5.021, 24.617], [10.911, 8.244, 17.176], [2.581, 8.521, 24.562], [1.136, 5.025, 20.864], [10.308, 6.771, 22.803], [10.178, 4.796, 19.415], [7.447, 10.37, 20.483], [6.34, 1.56, 20.824], [3.948, 5.019, 23.081], [8.93, 8.48, 20.933], [0.947, 3.308, 19.042], [2.535, 3.27, 22.598], [6.019, 10.533, 18.916], [2.581, 5.015, 24.555], [4.902, 8.801, 18.937], [3.95, 1.518, 23.081], [9.196, 5.02, 23.096], [10.641, 1.519, 24.615], [10.31, 3.271, 22.803], [1.286, 10.265, 24.188], [3.666, 8.413, 20.759], [9.198, 1.519, 23.093], [2.581, 1.516, 24.552], [3.327, 6.019, 18.819], [10.227, 8.48, 19.322], [2.532, 6.774, 22.602], [10.639, 8.516, 24.62], [7.783, 3.274, 22.609], [3.334, 8.44, 15.509], [4.19, 6.957, 15.053], [8.55, 9.911, 18.676], [10.966, 1.611, 17.214], [8.475, 4.543, 9.513], [6.336, 8.549, 17.357], [9.003, 0.328, 11.731], [1.715, 8.048, 14.601], [4.938, 5.022, 19.061], [6.26, 5.345, 13.939], [2.075, 2.522, 14.968], [0.622, 6.585, 18.9], [0.646, 10.233, 19.139], [6.699, 7.949, 14.645], [5.614, 6.842, 19.313], [10.851, 6.364, 16.788], [1.994, 1.397, 16.302], [3.68, 3.458, 19.056], [3.73, 5.035, 21.027], [4.088, 4.352, 15.35], [8.399, 7.43, 18.589], [0.708, 6.161, 12.908], [6.062, 3.209, 18.945], [3.518, 1.709, 17.162]]}, "run_times": ["melt and quench of 2 cells with the learned potential PET-MAD, 64 runs (168 atoms): 2,217 to 6,016 s each on 4 vCPUs (AMD EPYC, Intel Xeon).", "r²SCAN relaxation, 128 runs (168 atoms): 144 to 1,282 s each on 16 vCPUs (AMD EPYC, Intel Xeon).", "HSE06 single point, 4 runs (168 atoms): 447 to 1,241 s each on 16 vCPUs (AMD EPYC, Intel Xeon)."]}